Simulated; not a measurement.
{"material": "amorphous Ho₀.₉Ga₀.₁O₁.₅ on 3C-SiC", "family": "amorphous insulators on silicon, germanium and other cubic channels", "design": {"channel": "3C-SiC", "host": "Ho", "guest": "Ga", "share": 0.1, "nitrogen": 0}, "what": "one periodic stack of amorphous Ho₀.₉Ga₀.₁O₁.₅ and 3C-SiC(001), with two interfaces", "formula": "Ga3Ho27C60O65Si70", "method": "A stack is periodic, with two abrupt interfaces on 3C-SiC(001), and has no native oxide, interlayer, hydrogen or fixed charge. Both of the channel's faces end in Si. The insulator has just enough extra anions to take the electrons of the faces' cut bonds. The insulator was melted and quenched between the faces by the learned potential PET-MAD, with every mass set to 25 u, under restraints that keep the channel whole, its back bonds free of anions, the anions apart and the film unpolarised. Then r²SCAN relaxed it for up to about eight steps at one k-point, with the channel's inner planes held, and lined up the two sides by the potentials at their atoms. The insulator's edges are medians over 6 cells of the glass alone, which PET-MAD quenched and r²SCAN relaxed. They are from PBE0 with 1/ε∞ of exact exchange, in one snapshot of PET-MAD's zero-point and 300 K vibrations. The channel's edges are HSE06's at r²SCAN's lattice, with the valence edge raised as spin–orbit coupling raises r²SCAN's. The code is our DFT code, but for the channel's lattice and spin–orbit shift and the glass's ε∞, which are VASP's.", "check_against_measurements": {"summary": "This method failed its check, against internal photoemission from one group on 12 channels and photoemission from seven groups on silicon. Between channels, a change in the insulator's conduction edge over the channel's valence edge was 0.68 eV off (root mean square), where 0.5 was allowed and predicting no change gives 0.70. A change of insulator was 0.69 eV off for electrons, against 0.64, and 0.87 for holes, against 0.92. Without silica, both were about twice as far off as predicting no change. Against internal photoemission, the conduction edges of insulators other than silica lay 0.5 eV too low on silicon, on average, and 0.5 eV too high on germanium. Barriers for holes were 0.7 eV too high on average, and Al₂O₃'s and HfO₂'s on silicon 0.9 to 2.3 eV too high. Nine of the alloy channels weren't compared, SiGe among them. The channel's gap, which the barrier for electrons subtracts, is unchecked, as are the density, the permittivity and the bonds.", "properties": {}}, "known_limit": "Where our DFT code holds a lanthanide's 4f shell in the core, it uses pslibrary's PAW files with an added f projector. That projector was set by agreement with VASP, so a repeat in VASP isn't wholly independent.", "caveats": ["The potential feels no long-range field, and it sets where the ions near the interface end up, and so the interface's dipole. Melting eight pairs again in r²SCAN moved their mean barriers by up to 0.7 eV, and the standard errors leave that out.", "A stack has a gap if r²SCAN gives it over 0.3 eV at its one k-point. The others are averaged in, and the mean is unsound if they are the majority.", "The learned potential treated Ho as Y. DFT has Ho with its 4f shell in the core, so the edges leave out any 4f levels.", "By our own rule, a cell is partly crystallised if its cations' strongest Bragg peak is over half a perfect crystal's. Glassy ones have 0.15 to 0.4 of it, and some lie between.", "The hybrid's gaps of these glasses can miss those of real films by about 2 eV either way. Silica's is 9.9 eV against a measured 8.9 (Afanas'ev and Stesmans, 2000)."], "this_stack": {"electron_barrier_ev": 2.4, "hole_barrier_ev": 0.895, "r2scan_gap_at_one_k_point_ev": 2.448}, "mean_of_all_stacks": {"electron_barrier_ev": 2.491, "hole_barrier_ev": 0.804, "percent_with_a_gap": 100.0}, "partly_crystallised": false, "strongest_bragg_peak_of_the_cations": 0.307, "mean_atom_of_the_channel_faces": {"bonds_to_insulator_anions": 2.0, "bonds_to_insulator_cations": 0.0, "bonds_along_the_face": 0.0, "share_with_under_four_bonds": 0.0}, "largest_force_left_ev_angstrom": 0.066, "quench_ps": 13.8, "structure_from_learned_potential": {"lattice_angstrom": [[8.708, 4.354, 0.0], [-4.354, 8.708, 0.0], [0.0, 0.0, 29.041]], "sites_fractional": [["Si", 0.975, 0.9783, 0.4555], ["Si", 0.3221, 0.1191, 0.4551], ["Si", 0.1874, 0.3948, 0.4464], ["Si", 0.4686, 0.5046, 0.4565], ["Si", 0.3987, 0.8003, 0.4491], ["Si", 0.6818, 0.8934, 0.4453], ["Si", 0.6121, 0.2059, 0.4465], ["Si", 0.8969, 0.2995, 0.4472], ["Si", 0.8236, 0.5978, 0.4517], ["Si", 0.1147, 0.7056, 0.4451], ["C", 0.2498, 0.2474, 0.4124], ["C", 0.3468, 0.9573, 0.4159], ["C", 0.4444, 0.6494, 0.4127], ["C", 0.5478, 0.3593, 0.4152], ["C", 0.6489, 0.0502, 0.4104], ["C", 0.7477, 0.7414, 0.4135], ["C", 0.8545, 0.4506, 0.4109], ["C", 0.9512, 0.1414, 0.416], ["C", 0.0473, 0.852, 0.412], ["C", 0.1501, 0.5491, 0.4105], ["Si", 0.1, 0.1943, 0.3758], ["Si", 0.1988, 0.9051, 0.3757], ["Si", 0.3004, 0.5994, 0.3737], ["Si", 0.4005, 0.3023, 0.3752], ["Si", 0.4968, 0.0013, 0.3746], ["Si", 0.5973, 0.6947, 0.3753], ["Si", 0.6986, 0.404, 0.3755], ["Si", 0.8014, 0.0983, 0.3746], ["Si", 0.8981, 0.7982, 0.3744], ["Si", 0.0005, 0.5002, 0.3732], ["C", 0.15, 0.05, 0.3373], ["C", 0.45, 0.15, 0.3373], ["C", 0.35, 0.45, 0.3373], ["C", 0.65, 0.55, 0.3373], ["C", 0.55, 0.85, 0.3373], ["C", 0.85, 0.95, 0.3373], ["C", 0.75, 0.25, 0.3373], ["C", 0.05, 0.35, 0.3373], ["C", 0.95, 0.65, 0.3373], ["C", 0.25, 0.75, 0.3373], ["Si", 0.0, 0.0, 0.2999], ["Si", 0.3, 0.1, 0.2999], ["Si", 0.2, 0.4, 0.2999], ["Si", 0.5, 0.5, 0.2999], ["Si", 0.4, 0.8, 0.2999], ["Si", 0.7, 0.9, 0.2999], ["Si", 0.6, 0.2, 0.2999], ["Si", 0.9, 0.3, 0.2999], ["Si", 0.8, 0.6, 0.2999], ["Si", 0.1, 0.7, 0.2999], ["C", 0.25, 0.25, 0.2624], ["C", 0.35, 0.95, 0.2624], ["C", 0.45, 0.65, 0.2624], ["C", 0.55, 0.35, 0.2624], ["C", 0.65, 0.05, 0.2624], ["C", 0.75, 0.75, 0.2624], ["C", 0.85, 0.45, 0.2624], ["C", 0.95, 0.15, 0.2624], ["C", 0.05, 0.85, 0.2624], ["C", 0.15, 0.55, 0.2624], ["Si", 0.1, 0.2, 0.2249], ["Si", 0.2, 0.9, 0.2249], ["Si", 0.3, 0.6, 0.2249], ["Si", 0.4, 0.3, 0.2249], ["Si", 0.5, 1.0, 0.2249], ["Si", 0.6, 0.7, 0.2249], ["Si", 0.7, 0.4, 0.2249], ["Si", 0.8, 0.1, 0.2249], ["Si", 0.9, 0.8, 0.2249], ["Si", 1.0, 0.5, 0.2249], ["C", 0.15, 0.05, 0.1874], ["C", 0.45, 0.15, 0.1874], ["C", 0.35, 0.45, 0.1874], ["C", 0.65, 0.55, 0.1874], ["C", 0.55, 0.85, 0.1874], ["C", 0.85, 0.95, 0.1874], ["C", 0.75, 0.25, 0.1874], ["C", 0.05, 0.35, 0.1874], ["C", 0.95, 0.65, 0.1874], ["C", 0.25, 0.75, 0.1874], ["Si", 0.0, 0.0, 0.1499], ["Si", 0.3, 0.1, 0.1499], ["Si", 0.2, 0.4, 0.1499], ["Si", 0.5, 0.5, 0.1499], ["Si", 0.4, 0.8, 0.1499], ["Si", 0.7, 0.9, 0.1499], ["Si", 0.6, 0.2, 0.1499], ["Si", 0.9, 0.3, 0.1499], ["Si", 0.8, 0.6, 0.1499], ["Si", 0.1, 0.7, 0.1499], ["C", 0.25, 0.25, 0.1124], ["C", 0.35, 0.95, 0.1124], ["C", 0.45, 0.65, 0.1124], ["C", 0.55, 0.35, 0.1124], ["C", 0.65, 0.05, 0.1124], ["C", 0.75, 0.75, 0.1124], ["C", 0.85, 0.45, 0.1124], ["C", 0.95, 0.15, 0.1124], ["C", 0.05, 0.85, 0.1124], ["C", 0.15, 0.55, 0.1124], ["Si", 0.102, 0.2019, 0.0722], ["Si", 0.2025, 0.899, 0.0765], ["Si", 0.3003, 0.5969, 0.0763], ["Si", 0.3959, 0.2983, 0.0732], ["Si", 0.4974, 0.0012, 0.0748], ["Si", 0.6012, 0.6985, 0.076], ["Si", 0.7031, 0.3993, 0.0739], ["Si", 0.7999, 0.1025, 0.0759], ["Si", 0.8985, 0.8018, 0.0772], ["Si", 0.9974, 0.4973, 0.0729], ["C", 0.1567, 0.0439, 0.0373], ["C", 0.4434, 0.147, 0.0328], ["C", 0.3472, 0.452, 0.0368], ["C", 0.6518, 0.5521, 0.0357], ["C", 0.5513, 0.8482, 0.0389], ["C", 0.8489, 0.9505, 0.0397], ["C", 0.7512, 0.2472, 0.0362], ["C", 0.0465, 0.3503, 0.0294], ["C", 0.9466, 0.657, 0.0392], ["C", 0.2519, 0.7473, 0.04], ["Si", 0.0037, 0.9896, 0.0054], ["Si", 0.3004, 0.0667, 0.993], ["Si", 0.1972, 0.4271, 0.9939], ["Si", 0.4999, 0.4935, 0.001], ["Si", 0.4058, 0.7826, 0.0044], ["Si", 0.696, 0.9143, 0.0033], ["Si", 0.5998, 0.202, 0.0003], ["Si", 0.895, 0.2674, 0.9906], ["Si", 0.7968, 0.6265, 0.0003], ["Si", 0.0978, 0.7077, 0.0049], ["Ho", 0.483, 0.8852, 0.6284], ["O", 0.339, 0.8581, 0.8727], ["O", 0.6171, 0.7315, 0.8742], ["O", 0.2891, 0.2761, 0.7967], ["O", 0.2621, 0.3596, 0.9502], ["Ho", 0.8423, 0.2991, 0.7144], ["O", 0.4597, 0.1532, 0.6562], ["O", 0.8144, 0.5045, 0.8542], ["Ho", 0.4208, 0.6179, 0.6866], ["Ho", 0.823, 0.9189, 0.5598], ["O", 0.0407, 0.353, 0.477], ["Ho", 0.6688, 0.9696, 0.7344], ["Ho", 0.0721, 0.1446, 0.556], ["O", 0.145, 0.5806, 0.973], ["O", 0.5429, 0.8525, 0.4751], ["O", 0.8899, 0.0704, 0.7429], ["Ho", 0.4255, 0.149, 0.5622], ["O", 0.7534, 0.2524, 0.4729], ["Ho", 0.2704, 0.2661, 0.8806], ["O", 0.5794, 0.6737, 0.6203], ["Ho", 0.5501, 0.9613, 0.8514], ["Ho", 0.4048, 0.6505, 0.882], ["O", 0.8489, 0.5534, 0.9555], ["O", 0.8105, 0.5373, 0.7558], ["Ho", 0.9664, 0.5288, 0.5424], ["Ho", 0.7932, 0.6251, 0.6472], ["O", 0.6319, 0.0139, 0.5874], ["O", 0.9837, 0.5362, 0.6762], ["O", 0.3081, 0.7283, 0.6314], ["O", 0.0687, 0.5765, 0.7979], ["Ho", 0.6429, 0.6169, 0.8014], ["O", 0.6929, 0.4047, 0.6598], ["O", 0.7438, 0.7782, 0.9735], ["O", 0.4513, 0.6412, 0.9718], ["Ga", 0.9229, 0.4644, 0.805], ["O", 0.9783, 0.6607, 0.4743], ["O", 0.2375, 0.6599, 0.7273], ["Ho", 0.3149, 0.8575, 0.7583], ["Ho", 0.9843, 0.9873, 0.6773], ["O", 0.4765, 0.0127, 0.7832], ["O", 0.4221, 0.6822, 0.8012], ["Ho", 0.0067, 0.6843, 0.7368], ["O", 0.2483, 0.1432, 0.5039], ["O", 0.0519, 0.9609, 0.5038], ["O", 0.8907, 0.6993, 0.5829], ["Ho", 0.128, 0.1546, 0.767], ["O", 0.8186, 0.3012, 0.9435], ["O", 0.5515, 0.3298, 0.5692], ["O", 0.2528, 0.7508, 0.4764], ["O", 0.3211, 0.435, 0.4764], ["O", 0.477, 0.1782, 0.8717], ["O", 0.9617, 0.297, 0.7829], ["O", 0.1493, 0.2774, 0.6974], ["O", 0.1115, 0.1008, 0.8476], ["Ho", 0.142, 0.428, 0.6359], ["O", 0.7264, 0.8519, 0.7957], ["O", 0.3811, 0.4368, 0.6443], ["O", 0.6469, 0.0536, 0.9733], ["O", 0.7768, 0.5313, 0.4987], ["O", 0.2149, 0.0111, 0.6999], ["Ho", 0.7501, 0.245, 0.5978], ["Ho", 0.9037, 0.9888, 0.8183], ["O", 0.7284, 0.1193, 0.8426], ["O", 0.2294, 0.2159, 0.6046], ["O", 0.8615, 0.1562, 0.6556], ["Ga", 0.527, 0.3239, 0.6822], ["O", 0.2771, 0.4863, 0.8626], ["O", 0.3605, 0.9129, 0.9734], ["O", 0.089, 0.8924, 0.7708], ["Ho", 0.4523, 0.5288, 0.5754], ["Ho", 0.2802, 0.504, 0.7873], ["O", 0.3414, 0.9444, 0.5738], ["O", 0.843, 0.8119, 0.6898], ["O", 0.4818, 0.1531, 0.4778], ["O", 0.6365, 0.2084, 0.7284], ["O", 0.9611, 0.1165, 0.9733], ["Ho", 0.6858, 0.3024, 0.8834], ["O", 0.5516, 0.3501, 0.9722], ["O", 0.562, 0.4282, 0.8332], ["O", 0.5027, 0.8318, 0.705], ["Ho", 0.8248, 0.6894, 0.8977], ["O", 0.963, 0.3585, 0.5879], ["O", 0.0541, 0.8497, 0.9747], ["Ho", 0.1792, 0.7957, 0.5772], ["O", 0.183, 0.5609, 0.5669], ["O", 0.4686, 0.4348, 0.7348], ["Ga", 0.2713, 0.1613, 0.6657], ["O", 0.8591, 0.1288, 0.5467], ["Ho", 0.1521, 0.9428, 0.8979], ["O", 0.9567, 0.8521, 0.8765], ["O", 0.8155, 0.9324, 0.4769], ["O", 0.0266, 0.9535, 0.6008], ["O", 0.2383, 0.1072, 0.9434], ["Ho", 0.5088, 0.2489, 0.7903], ["O", 0.5145, 0.575, 0.5032]]}, "structure_after_r2scan": {"lattice_angstrom": [[8.708, 4.354, 0.0], [-4.354, 8.708, 0.0], [0.0, 0.0, 29.041]], "sites_fractional": [["Si", 0.9777, 0.9798, 0.4559], ["Si", 0.3244, 0.1192, 0.455], ["Si", 0.1896, 0.3956, 0.4466], ["Si", 0.471, 0.5044, 0.4562], ["Si", 0.4003, 0.8008, 0.4487], ["Si", 0.6842, 0.8938, 0.4461], ["Si", 0.6143, 0.2065, 0.4463], ["Si", 0.8989, 0.2998, 0.4481], ["Si", 0.826, 0.5972, 0.4532], ["Si", 0.1163, 0.706, 0.4453], ["C", 0.2509, 0.2476, 0.4125], ["C", 0.3485, 0.9581, 0.4158], ["C", 0.4456, 0.6495, 0.4126], ["C", 0.5491, 0.3591, 0.4149], ["C", 0.6507, 0.0499, 0.4106], ["C", 0.7495, 0.7414, 0.4143], ["C", 0.8554, 0.4511, 0.4116], ["C", 0.9523, 0.1419, 0.4162], ["C", 0.0486, 0.8526, 0.4123], ["C", 0.151, 0.5496, 0.4105], ["Si", 0.1008, 0.1947, 0.3761], ["Si", 0.1996, 0.9054, 0.376], ["Si", 0.3011, 0.5995, 0.3739], ["Si", 0.4013, 0.3025, 0.3754], ["Si", 0.4982, 0.0018, 0.3748], ["Si", 0.5988, 0.695, 0.3758], ["Si", 0.6999, 0.4043, 0.3758], ["Si", 0.8023, 0.0984, 0.3749], ["Si", 0.899, 0.7982, 0.375], ["Si", 0.0008, 0.5006, 0.3736], ["C", 0.15, 0.05, 0.3373], ["C", 0.45, 0.15, 0.3373], ["C", 0.35, 0.45, 0.3373], ["C", 0.65, 0.55, 0.3373], ["C", 0.55, 0.85, 0.3373], ["C", 0.85, 0.95, 0.3373], ["C", 0.75, 0.25, 0.3373], ["C", 0.05, 0.35, 0.3373], ["C", 0.95, 0.65, 0.3373], ["C", 0.25, 0.75, 0.3373], ["Si", 0.0, 0.0, 0.2999], ["Si", 0.3, 0.1, 0.2999], ["Si", 0.2, 0.4, 0.2999], ["Si", 0.5, 0.5, 0.2999], ["Si", 0.4, 0.8, 0.2999], ["Si", 0.7, 0.9, 0.2999], ["Si", 0.6, 0.2, 0.2999], ["Si", 0.9, 0.3, 0.2999], ["Si", 0.8, 0.6, 0.2999], ["Si", 0.1, 0.7, 0.2999], ["C", 0.25, 0.25, 0.2624], ["C", 0.35, 0.95, 0.2624], ["C", 0.45, 0.65, 0.2624], ["C", 0.55, 0.35, 0.2624], ["C", 0.65, 0.05, 0.2624], ["C", 0.75, 0.75, 0.2624], ["C", 0.85, 0.45, 0.2624], ["C", 0.95, 0.15, 0.2624], ["C", 0.05, 0.85, 0.2624], ["C", 0.15, 0.55, 0.2624], ["Si", 0.1, 0.2, 0.2249], ["Si", 0.2, 0.9, 0.2249], ["Si", 0.3, 0.6, 0.2249], ["Si", 0.4, 0.3, 0.2249], ["Si", 0.5, 1.0, 0.2249], ["Si", 0.6, 0.7, 0.2249], ["Si", 0.7, 0.4, 0.2249], ["Si", 0.8, 0.1, 0.2249], ["Si", 0.9, 0.8, 0.2249], ["Si", 1.0, 0.5, 0.2249], ["C", 0.15, 0.05, 0.1874], ["C", 0.45, 0.15, 0.1874], ["C", 0.35, 0.45, 0.1874], ["C", 0.65, 0.55, 0.1874], ["C", 0.55, 0.85, 0.1874], ["C", 0.85, 0.95, 0.1874], ["C", 0.75, 0.25, 0.1874], ["C", 0.05, 0.35, 0.1874], ["C", 0.95, 0.65, 0.1874], ["C", 0.25, 0.75, 0.1874], ["Si", 0.0, 0.0, 0.1499], ["Si", 0.3, 0.1, 0.1499], ["Si", 0.2, 0.4, 0.1499], ["Si", 0.5, 0.5, 0.1499], ["Si", 0.4, 0.8, 0.1499], ["Si", 0.7, 0.9, 0.1499], ["Si", 0.6, 0.2, 0.1499], ["Si", 0.9, 0.3, 0.1499], ["Si", 0.8, 0.6, 0.1499], ["Si", 0.1, 0.7, 0.1499], ["C", 0.25, 0.25, 0.1124], ["C", 0.35, 0.95, 0.1124], ["C", 0.45, 0.65, 0.1124], ["C", 0.55, 0.35, 0.1124], ["C", 0.65, 0.05, 0.1124], ["C", 0.75, 0.75, 0.1124], ["C", 0.85, 0.45, 0.1124], ["C", 0.95, 0.15, 0.1124], ["C", 0.05, 0.85, 0.1124], ["C", 0.15, 0.55, 0.1124], ["Si", 0.1018, 0.2019, 0.0716], ["Si", 0.2027, 0.8996, 0.0761], ["Si", 0.2999, 0.597, 0.076], ["Si", 0.396, 0.2988, 0.0728], ["Si", 0.4974, 0.0012, 0.0744], ["Si", 0.6015, 0.6988, 0.0757], ["Si", 0.7031, 0.3996, 0.0736], ["Si", 0.8002, 0.1027, 0.0756], ["Si", 0.8983, 0.802, 0.0769], ["Si", 0.9977, 0.4979, 0.0724], ["C", 0.1568, 0.0443, 0.0369], ["C", 0.444, 0.1471, 0.033], ["C", 0.3468, 0.4525, 0.0365], ["C", 0.6521, 0.5526, 0.0357], ["C", 0.5513, 0.8483, 0.039], ["C", 0.8493, 0.951, 0.0397], ["C", 0.7515, 0.2479, 0.0364], ["C", 0.0468, 0.3509, 0.0293], ["C", 0.9462, 0.6576, 0.0391], ["C", 0.2517, 0.7476, 0.0401], ["Si", 0.0036, 0.9903, 0.0047], ["Si", 0.3023, 0.0683, 0.9929], ["Si", 0.1973, 0.4273, 0.9931], ["Si", 0.4996, 0.4947, 0.001], ["Si", 0.4056, 0.7831, 0.0043], ["Si", 0.6963, 0.9138, 0.0034], ["Si", 0.6004, 0.2026, 0.0002], ["Si", 0.8948, 0.2693, 0.9907], ["Si", 0.7971, 0.6264, 0.9997], ["Si", 0.0976, 0.7086, 0.0048], ["Ho", 0.5009, 0.8887, 0.6266], ["O", 0.3673, 0.8746, 0.8713], ["O", 0.647, 0.7427, 0.8729], ["O", 0.3059, 0.2903, 0.7949], ["O", 0.26, 0.3637, 0.9484], ["Ho", 0.8635, 0.3012, 0.7129], ["O", 0.4776, 0.1632, 0.6567], ["O", 0.8438, 0.5221, 0.8527], ["Ho", 0.4449, 0.6269, 0.6857], ["Ho", 0.8392, 0.9282, 0.5599], ["O", 0.0439, 0.3536, 0.4772], ["Ho", 0.6892, 0.9846, 0.7317], ["Ho", 0.0882, 0.1457, 0.5565], ["O", 0.1433, 0.5807, 0.9735], ["O", 0.5439, 0.8524, 0.4751], ["O", 0.9137, 0.0819, 0.7427], ["Ho", 0.4408, 0.1512, 0.5608], ["O", 0.7547, 0.2525, 0.4732], ["Ho", 0.2935, 0.2763, 0.8794], ["O", 0.6026, 0.6807, 0.6197], ["Ho", 0.5774, 0.9724, 0.8478], ["Ho", 0.4346, 0.6691, 0.8794], ["O", 0.8497, 0.5544, 0.9547], ["O", 0.8392, 0.5596, 0.754], ["Ho", 0.9757, 0.5338, 0.5438], ["Ho", 0.8189, 0.6369, 0.6485], ["O", 0.6415, 0.0201, 0.5841], ["O", 0.0151, 0.5565, 0.6736], ["O", 0.3303, 0.731, 0.6304], ["O", 0.1004, 0.5837, 0.7954], ["Ho", 0.6741, 0.6318, 0.8012], ["O", 0.7157, 0.4137, 0.6596], ["O", 0.7446, 0.7785, 0.9735], ["O", 0.453, 0.6431, 0.9719], ["Ga", 0.9486, 0.4799, 0.8023], ["O", 0.9812, 0.6614, 0.475], ["O", 0.2679, 0.6738, 0.7272], ["Ho", 0.3396, 0.8729, 0.7552], ["Ho", 0.0047, 0.9983, 0.6776], ["O", 0.502, 0.0256, 0.7804], ["O", 0.4526, 0.696, 0.8011], ["Ho", 0.0381, 0.6955, 0.735], ["O", 0.2549, 0.1419, 0.5044], ["O", 0.0539, 0.9651, 0.5044], ["O", 0.9104, 0.7084, 0.5834], ["Ho", 0.1442, 0.1677, 0.7664], ["O", 0.8167, 0.3026, 0.9439], ["O", 0.5675, 0.3323, 0.57], ["O", 0.2551, 0.7519, 0.4759], ["O", 0.3233, 0.4367, 0.4762], ["O", 0.502, 0.1921, 0.8681], ["O", 0.9794, 0.3097, 0.7809], ["O", 0.1487, 0.2742, 0.693], ["O", 0.1359, 0.1097, 0.8457], ["Ho", 0.1609, 0.4365, 0.6335], ["O", 0.7454, 0.8676, 0.7935], ["O", 0.4001, 0.446, 0.6435], ["O", 0.6473, 0.0532, 0.9741], ["O", 0.7842, 0.5324, 0.5011], ["O", 0.2383, 0.0173, 0.6986], ["Ho", 0.7648, 0.25, 0.5981], ["Ho", 0.9259, 0.9903, 0.8162], ["O", 0.7577, 0.121, 0.8438], ["O", 0.2495, 0.2245, 0.6027], ["O", 0.8584, 0.1481, 0.6562], ["Ga", 0.5473, 0.3331, 0.681], ["O", 0.3157, 0.4955, 0.8623], ["O", 0.3591, 0.9131, 0.9735], ["O", 0.1129, 0.9017, 0.7691], ["Ho", 0.4799, 0.5328, 0.5763], ["Ho", 0.3107, 0.5185, 0.7873], ["O", 0.3505, 0.9505, 0.5751], ["O", 0.8703, 0.8218, 0.6894], ["O", 0.4848, 0.1544, 0.4778], ["O", 0.6593, 0.2197, 0.7283], ["O", 0.9621, 0.1193, 0.9735], ["Ho", 0.7093, 0.3077, 0.8788], ["O", 0.5503, 0.351, 0.9735], ["O", 0.5965, 0.4355, 0.8278], ["O", 0.5247, 0.8438, 0.7026], ["Ho", 0.8496, 0.6974, 0.8986], ["O", 0.9765, 0.3639, 0.5899], ["O", 0.0536, 0.85, 0.9745], ["Ho", 0.1912, 0.7979, 0.5798], ["O", 0.1884, 0.5683, 0.5672], ["O", 0.4843, 0.4418, 0.733], ["Ga", 0.2879, 0.1682, 0.6637], ["O", 0.8747, 0.1366, 0.5474], ["Ho", 0.1755, 0.9523, 0.8947], ["O", 0.9824, 0.8565, 0.8744], ["O", 0.8178, 0.934, 0.4779], ["O", 0.0424, 0.9625, 0.6014], ["O", 0.2504, 0.1128, 0.9425], ["Ho", 0.5244, 0.2615, 0.7874], ["O", 0.5218, 0.5718, 0.5027]]}, "definitions": "The barrier for holes is the channel's valence edge less the insulator's, and that for electrons is the insulator's conduction edge less the channel's. By our own rule, the glass's valence edge passes over one filled level for every 20 anions, which in oxides usually puts it 0.2 to 0.7 eV under the highest, and with nitrogen can put it further. Its conduction edge passes over up to as many empty levels that are spread over fewer than ten atoms.", "run_times": ["r²SCAN and HSE06 on the channel's crystal in our DFT code (8 atoms): 9 s on 16 vCPUs (AMD EPYC).", "melt, quench and vibrations of the glass with PET-MAD, 6 runs (100 atoms): 1,534 to 1,810 s each on 4 vCPUs (AMD EPYC).", "r²SCAN relaxation of the glass in our DFT code, 6 runs (100 atoms): 187 to 495 s each on 16 vCPUs (AMD EPYC, Intel Xeon).", "levels of the glass in our DFT code, once with HSE06 and twice with dielectric-dependent PBE0, 6 runs (100 atoms): 275 to 605 s each on 16 vCPUs (AMD EPYC, Intel Xeon).", "melt and quench of the insulator on the channel with PET-MAD, 10 runs (225 atoms): 624 to 1,471 s each on 16 vCPUs (AMD EPYC, Intel Xeon).", "r²SCAN relaxation of the stack in our DFT code, 10 runs (225 atoms): 90 to 294 s each on 16 vCPUs (AMD EPYC, Intel Xeon)."]}